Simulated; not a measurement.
{"formula": "K2TbScTe4", "space_group": "P2/m", "property": "effective masses", "method": {"name": "r²SCAN+rVV10 without spin–orbit coupling or phonons, as the bare bands' conductivity masses, averaged over each edge's carriers at 300 K", "program": "Our DFT code and BoltzTraP2 26.3.1", "known_error": "We have no test with 4f electrons in the core, and in our tests against HSE06 with spin–orbit coupling, r²SCAN's mean masses were 8% off for the electrons of 12 semiconductors and 13% off for the holes of nine, which were mostly too light."}, "notes": ["A carrier's mass is the harmonic mean over directions.", "The distance to the next band is the least at one k-point, among the states within 0.1 eV of the edge.", "Spin–orbit coupling on its heavy atoms can change the masses markedly.", "Real 4f levels, which are left out, can lie within the gap, and then take the place of a band edge.", "Coordinates of k are in the reciprocal axes of the conventional cell.", "The remaining notes are on the crystal's structure and ground state.", "Tb is calculated as trivalent, with its 4f electrons held in the core, so their moment and levels are left out. Its PAW file is pslibrary's, regenerated with an added f projector that was set by agreement with VASP.", "The gap in r²SCAN+rVV10 is typically 20 to 30% too narrow, by our tests.", "With spin–orbit coupling a gap in r²SCAN+rVV10 is usually too narrow, so it needn't be nearer the real one than the gap without.", "The ground state's values with spin–orbit coupling are our DFT code's without it, plus the changes that VASP finds in r²SCAN, since our DFT code can't add it with our PAW files that hold 4f electrons in the core."], "caution": "The crystal's structure or ground state is in some doubt; see the notes after the results.", "values": {"electron_mass_mₑ": 0.68, "electron_masses_by_direction_mₑ": {"along b": 0.51, "at 3° from a": 0.65, "at 3° from the normal to the ab plane": 1.1}, "electron_density_of_states_mass_mₑ": 1.4, "effective_density_of_conduction_states_at_300_K_per_cm3": 4e+19, "conduction_bottom_at": "zone-boundary point k = (0.5, 0.5, −0.5)", "distance_to_the_next_conduction_band_eV": 0.02, "hole_mass_mₑ": 0.47, "hole_masses_by_direction_mₑ": {"along a": 0.33, "along b": 0.34, "normal to the ab plane": 2.4}, "hole_density_of_states_mass_mₑ": 0.85, "effective_density_of_valence_states_at_300_K_per_cm3": 2e+19, "valence_top_at": "Γ", "distance_to_the_next_valence_band_eV": 0.0}, "structure": {"cell": {"a": 7.583, "b": 4.378, "c": 8.47, "beta": 107.34}, "sites": [["K", "1a", 0, 0, 0], ["K", "1e", 0.5, 0.5, 0], ["Tb", "1f", 0, 0.5, 0.5], ["Sc", "1g", 0.5, 0, 0.5], ["Te", "2m", 0.2469, 0, 0.7093], ["Te", "2n", 0.2759, 0.5, 0.2967]], "relaxed_in": "r²SCAN+rVV10", "starting_structure": "a calculated one from the Alexandria database"}, "ground_state": {"method": "r²SCAN+rVV10", "program": "our DFT code", "energy_above_hull_meV_per_atom": 9, "magnetic_order_without_4f_moments": "none"}, "notes_on_the_results": {"notes": ["The conduction band comes within 0.02 eV of its bottom at Γ too.", "The remaining notes are on the crystal's structure and ground state.", "The ground state's band edges weren't searched for again with spin–orbit coupling, so its gap with that may be too wide."]}, "run_times": {"this_property": ["Our DFT code, r²SCAN+rVV10 single point with band energies, 6 runs (8 atoms, 36 k-points): from 7 s (bands at 81 k-points) to 23 s (bands at 320 k-points) on 16 vCPUs (Intel Xeon), summing to 87 s.", "BoltzTraP2, band interpolation and Boltzmann transport (8 atoms, 5 bands, 658 irreducible k-points): 22 s on 4 vCPUs (AMD EPYC).", "Together these used 25 vCPU-minutes."]}}